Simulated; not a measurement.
{"material": "Yb₃Si₅ on In₂AsP(110)", "family": "semiconductors under one contact", "design": {"semiconductor": "In2AsP", "face": "(110)", "contact": "Yb3Si5"}, "name": "Yb₃Si₅ on In₂AsP(110)", "semiconductor": "In2AsP", "semiconductor_face": "(110)", "contact": "Yb3Si5", "contact_structure": "AlB₂ type with ordered vacancies", "contact_space_group": "P-62m", "spin": "none, so any magnetic order is left out", "terminating_element": null, "segregated_element": null, "method": "Periodic cells of alternating semiconductor and contact, each with two interfaces and its own orientation of the contact, which takes the strain. The learned potential PET-MAD chose each cell's endings and arrangement. Our DFT code then relaxed all but the semiconductor's middle in r²SCAN (PAW, 480 eV). A barrier joins r²SCAN's Fermi level to the bulk's HSE06 band edges through the electrostatic potential in that middle, with spin–orbit coupling in the valence edge. It and the interface energy are means of the cell's two interfaces. The interface energy is against the bulk semiconductor and the strained contact, whose strain energy is r²SCAN's, at the chemical potentials given, which are in the middle of any range that is left free, and against the pure element for any added atoms. What any stress in that crystal adds to their difference is taken out. The comparison with measurements doesn't test that strain energy. The interface energy with no reservoir has each cell at the potentials that favour it least, of those that the two crystals allow with the difference between the two mixed elements held as given. A relaxation has settled once its forces are under 0.12 eV/Å and the next step promises under 0.03 eV, or once they are under 0.35 eV/Å and two steps have gained under 0.03 eV.", "check_against_measurements": {"summary": "The calculated electron barriers were compared with 84 published values, for cleanly laid metals and a few silicides on 16 semiconductors, and their difference between two semiconductors under one contact was 0.42 eV off (root mean square), or 0.38 eV without two partly finished cases. Diamond, SiC, GaN and ZnO were then set aside, as their barriers had been 0.6 to 1.2 eV off in separate checks of changing the contact, and on the other eleven it was 0.30 eV off, against 0.58 eV for predicting none, with barriers that were 0.16 eV too low on average, and nearly 0.4 eV on ZnS, ZnTe and CdTe. The difference between two contacts on one III–V crystal was worse than predicting none, and so was that between two nitrides or other such compounds on Si or Ge. On Ge, counting a later comparison, six of the seven contacts that were calculated under 0.35 eV measure 0.49 to 0.60. The ordered alloys, InAs, GaSb, AlSb, AlP, BP, BAs, BeTe, CdSe, the polar faces of CdS, compound contacts on any of these but Si and Ge, hole barriers, interface energies and the effect of changing the face are unchecked.", "properties": {"electron barrier": {"bar": "missed, with an error in a change of 0.42 eV, against a bar of 0.40 and 1.50 for predicting no change, once two partly finished cases are counted", "least_change_taken_as_resolved": "0.45 eV"}}, "failed": {"a barrier's change between two contacts on one III–V crystal": "an error in a change of 0.22 eV, against a bar of 0.40 and 0.17 for predicting no change", "a barrier's change between two nitrides or other such compounds on Si or Ge": "an error in a change of 0.36 eV, against a bar of 0.40 and 0.26 for predicting no change"}}, "notes": ["arsenic's chemical potential is against its layers as r²SCAN relaxed them, which lie much further apart than in grey arsenic", "every interface is clean and at 0 K; the search lets the outer 3 to 4 Å of each crystal mix, which for a reactive metal can take up most or all of the contact, as that may be only 11 Å thick", "the search is short and can miss the lowest arrangement, and the barriers have no image lowering or band bending", "the k-mesh is shifted to leave out the zone's centre, so states at a band's very edge aren't sampled; a negative barrier means that the Fermi level lies in the band, and its size is rough", "VASP supplied the band edges' small steps from the k-mesh to the true extrema, and the spin–orbit shift", "the two mixed elements' chemical potentials differ as the energies of formation of InAs and InP do, or as nearly as the contact allows", "In₂AsP is an ordered crystal, which stands for the alloy with equal parts"], "caution": "Some of these results are doubtful; see the notes after them.", "electron_barrier_eV": -0.13, "hole_barrier_eV": 0.88, "hse06_band_gap_eV": 0.75, "interface_energy_J_per_m2": -0.36, "interface_energy_with_no_reservoir_J_per_m2": 0.31, "values_are": "means over the cells", "cells_without_a_result": 0, "barrier_standard_error_eV": 0.24, "barrier_standard_error_is": "from the difference between a cell's two interfaces", "chemical_potentials_against_the_elements_eV": {"In": -0.37, "As": -0.39, "P": -0.37, "Yb": -0.79, "Si": -0.47}, "cells": [{"contact_face": "(11-20)", "contact_strains_percent": [4.1, 3.2], "area_angstrom2": 102.0, "formula": "As24In46P28Si40Yb32", "electron_barrier_eV": -0.13, "hole_barrier_eV": 0.88, "interface_energy_J_per_m2": -0.36, "rough_electron_barriers_at_the_semiconductors_upper_and_lower_faces_from_the_field_in_its_middle_eV": [-0.37, 0.1], "depth_of_the_deepest_atom_whose_bonding_differs_from_the_bulks_angstrom": 4.1, "k_mesh": [4, 2, 1], "largest_force_eV_per_angstrom": 0.291, "relaxation_settled": false, "thickest_mixed_layer_angstrom": 4.1, "contact_atoms": 72, "contact_atoms_over_3.6_angstrom_from_the_semiconductors": 40, "structure_from_the_learned_potential": {"lattice_angstrom": [[8.496, 0.0, 0.0], [0.0, 12.002, 0.0], [4.163, -4.614, 41.37]], "species": ["Si", "Si", "Si", "Si", "Si", "Si", "Si", "Si", "P", "Si", "Si", "P", "Yb", "Yb", "Yb", "Yb", "Yb", "Yb", "P", "P", "Yb", "As", "As", "In", "In", "In", "As", "As", "In", "P", "In", "In", "P", "P", "In", "In", "P", "As", "As", "As", "As", "In", "In", "In", "In", "In", "P", "In", "P", "In", "P", "In", "P", "As", "As", "As", "As", "In", "In", "In", "In", "In", "P", "In", "P", "In", "P", "In", "P", "As", "As", "As", "As", "In", "In", "In", "In", "In", "P", "In", "P", "In", "P", "In", "P", "In", "As", "In", "In", "In", "As", "As", "As", "In", "P", "P", "In", "In", "P", "P", "In", "In", "In", "In", "As", "In", "Yb", "In", "As", "As", "In", "As", "P", "P", "Yb", "Yb", "Yb", "Yb", "Yb", "Yb", "Si", "P", "P", "Si", "Si", "Si", "Si", "Si", "Si", "Si", "Si", "Si", "Yb", "Yb", "Yb", "Yb", "Yb", "Yb", "Si", "Si", "Si", "Si", "Si", "Si", "Si", "Si", "Si", "Si", "Yb", "Yb", "Yb", "Yb", "Yb", "Yb", "Si", "Si", "Si", "Si", "Si", "Si", "Si", "Si", "Si", "Si", "Yb", "Yb", "Yb", "Yb", "Yb", "Yb"], "cartesian_positions_angstrom": [[2.131, 6.898, -17.269], [6.372, 6.864, -15.16], [2.13, 10.987, -14.816], [6.38, 2.989, -14.967], [2.133, 2.811, -14.847], [6.383, 10.855, -14.713], [2.125, 6.822, -14.94], [6.371, 8.728, -13.826], [2.136, 8.82, -13.806], [6.377, 4.968, -13.708], [2.136, 4.864, -13.693], [6.381, 0.494, -13.081], [4.061, 10.753, -12.41], [0.202, 10.739, -12.398], [4.339, 2.843, -12.52], [8.42, 2.839, -12.522], [0.068, 6.732, -12.29], [4.197, 6.745, -12.286], [6.397, 8.624, -11.654], [2.134, 1.147, -11.683], [6.372, 0.257, -10.127], [4.132, 4.718, -9.908], [0.129, 4.711, -9.908], [2.128, 8.553, -9.806], [6.377, 3.344, -9.745], [2.132, 2.881, -9.695], [4.149, 10.478, -9.432], [0.102, 10.482, -9.418], [6.373, 9.146, -8.993], [6.373, 1.62, -7.54], [4.172, 5.952, -7.519], [0.084, 5.952, -7.52], [2.127, 1.615, -7.448], [2.129, 7.494, -7.43], [4.178, 0.116, -7.372], [0.071, 0.123, -7.367], [6.377, 7.303, -7.331], [0.0, 10.502, -5.309], [0.0, 4.501, -5.309], [4.248, 10.502, -5.309], [4.248, 4.501, -5.309], [6.372, 8.954, -5.309], [6.372, 2.953, -5.309], [2.124, 8.954, -5.309], [2.124, 2.953, -5.309], [0.0, 0.047, -3.186], [6.372, 7.501, -3.186], [0.0, 6.048, -3.186], [6.372, 1.5, -3.186], [4.248, 0.047, -3.186], [2.124, 7.501, -3.186], [4.248, 6.048, -3.186], [2.124, 1.5, -3.186], [0.0, 10.502, -1.062], [0.0, 4.501, -1.062], [4.248, 10.502, -1.062], [4.248, 4.501, -1.062], [6.372, 8.954, -1.062], [6.372, 2.953, -1.062], [2.124, 8.954, -1.062], [2.124, 2.953, -1.062], [0.0, 0.047, 1.062], [6.372, 7.501, 1.062], [0.0, 6.048, 1.062], [6.372, 1.5, 1.062], [4.248, 0.047, 1.062], [2.124, 7.501, 1.062], [4.248, 6.048, 1.062], [2.124, 1.5, 1.062], [0.0, 10.502, 3.186], [0.0, 4.501, 3.186], [4.248, 10.502, 3.186], [4.248, 4.501, 3.186], [6.372, 8.954, 3.186], [6.372, 2.953, 3.186], [2.124, 8.954, 3.186], [2.124, 2.953, 3.186], [0.0, 0.047, 5.309], [6.372, 7.501, 5.309], [0.0, 6.048, 5.309], [6.372, 1.5, 5.309], [4.248, 0.047, 5.309], [2.124, 7.501, 5.309], [4.248, 6.048, 5.309], [2.124, 1.5, 5.309], [6.438, 3.005, 7.337], [4.252, 4.432, 7.341], [2.092, 2.984, 7.354], [2.117, 8.912, 7.458], [6.33, 8.883, 7.479], [8.473, 10.475, 7.49], [4.236, 10.49, 7.492], [0.023, 4.567, 7.506], [0.017, 0.263, 9.404], [6.377, 1.699, 9.49], [2.228, 1.634, 9.503], [4.336, 0.143, 9.541], [4.207, 5.703, 9.548], [2.087, 7.401, 9.645], [6.276, 7.353, 9.654], [8.434, 5.902, 9.794], [1.423, 9.394, 11.327], [7.035, 9.308, 11.353], [2.125, 3.052, 11.642], [4.749, 10.697, 11.719], [6.326, 2.957, 11.756], [4.162, 7.792, 11.825], [0.373, 11.867, 12.108], [4.235, 4.625, 12.126], [8.463, 4.497, 12.154], [6.279, 0.385, 13.117], [2.417, 0.652, 13.599], [2.089, 8.105, 13.87], [6.266, 8.062, 13.883], [8.454, 2.4, 14.68], [4.116, 10.242, 14.711], [4.266, 2.546, 14.76], [8.439, 6.233, 14.726], [8.409, 10.111, 14.802], [4.18, 6.208, 14.949], [6.244, 0.299, 15.806], [2.044, 4.274, 15.929], [6.354, 4.313, 15.939], [1.86, 0.339, 15.917], [2.07, 8.256, 16.108], [6.269, 8.266, 16.106], [6.373, 2.262, 17.072], [2.172, 2.28, 17.105], [2.096, 10.345, 17.12], [6.264, 10.345, 17.12], [2.012, 6.245, 17.215], [6.32, 6.27, 17.242], [4.188, 0.296, 18.254], [8.395, 0.281, 18.255], [4.192, 4.31, 18.321], [8.425, 4.295, 18.301], [4.171, 8.284, 18.388], [8.427, 8.301, 18.368], [6.294, 2.31, 19.418], [2.026, 2.313, 19.42], [6.317, 6.427, 19.578], [2.052, 6.393, 19.534], [6.304, 10.188, 19.489], [2.061, 10.196, 19.476], [6.276, 0.293, 20.568], [2.04, 0.276, 20.555], [6.296, 4.312, 20.625], [2.044, 4.326, 20.65], [4.141, 6.319, 21.839], [8.453, 6.322, 21.839], [4.156, 10.271, 21.771], [8.433, 10.269, 21.767], [4.145, 2.316, 21.794], [8.436, 2.313, 21.789], [6.297, 8.295, 22.874], [2.049, 8.298, 22.939], [6.302, 0.265, 22.908], [2.048, 0.411, 22.907], [6.304, 4.339, 22.975], [2.05, 4.232, 23.048], [6.285, 6.346, 24.206], [2.038, 6.329, 24.259], [6.287, 10.271, 24.158], [2.041, 10.352, 24.07], [4.156, 0.278, 25.287], [8.426, 0.274, 25.288], [4.193, 4.279, 25.301], [8.388, 4.284, 25.304], [4.124, 8.313, 25.403], [8.454, 8.313, 25.403]]}, "structure_relaxed_in_r2scan": {"lattice_angstrom": [[8.496, 0.0, 0.0], [0.0, 12.002, 0.0], [4.164, -4.612, 40.933]], "species": ["Si", "Si", "Si", "Si", "Si", "Si", "Si", "Si", "P", "Si", "Si", "P", "Yb", "Yb", "Yb", "Yb", "Yb", "Yb", "P", "P", "Yb", "As", "As", "In", "In", "In", "As", "As", "In", "P", "In", "In", "P", "P", "In", "In", "P", "As", "As", "As", "As", "In", "In", "In", "In", "In", "P", "In", "P", "In", "P", "In", "P", "As", "As", "As", "As", "In", "In", "In", "In", "In", "P", "In", "P", "In", "P", "In", "P", "As", "As", "As", "As", "In", "In", "In", "In", "In", "P", "In", "P", "In", "P", "In", "P", "In", "As", "In", "In", "In", "As", "As", "As", "In", "P", "P", "In", "In", "P", "P", "In", "In", "In", "In", "As", "In", "Yb", "In", "As", "As", "In", "As", "P", "P", "Yb", "Yb", "Yb", "Yb", "Yb", "Yb", "Si", "P", "P", "Si", "Si", "Si", "Si", "Si", "Si", "Si", "Si", "Si", "Yb", "Yb", "Yb", "Yb", "Yb", "Yb", "Si", "Si", "Si", "Si", "Si", "Si", "Si", "Si", "Si", "Si", "Yb", "Yb", "Yb", "Yb", "Yb", "Yb", "Si", "Si", "Si", "Si", "Si", "Si", "Si", "Si", "Si", "Si", "Yb", "Yb", "Yb", "Yb", "Yb", "Yb"], "cartesian_positions_angstrom": [[2.125, 6.884, -17.061], [6.378, 6.866, -15.224], [2.13, 11.109, -14.618], [6.379, 2.951, -14.776], [2.13, 2.631, -14.59], [6.378, 10.87, -14.57], [2.132, 6.792, -14.74], [6.374, 8.699, -13.753], [2.131, 8.87, -13.643], [6.38, 4.977, -13.621], [2.129, 4.782, -13.515], [6.38, 0.489, -12.9], [4.115, 10.747, -12.403], [0.138, 10.732, -12.4], [4.36, 2.839, -12.457], [8.396, 2.836, -12.458], [0.072, 6.698, -12.348], [4.194, 6.704, -12.347], [6.388, 8.353, -11.59], [2.133, 1.196, -11.756], [6.375, 0.258, -10.048], [4.123, 4.772, -9.94], [0.134, 4.77, -9.94], [2.125, 8.55, -9.837], [6.375, 3.337, -9.884], [2.129, 2.916, -9.737], [4.144, 10.528, -9.486], [0.11, 10.53, -9.483], [6.375, 9.15, -9.085], [6.374, 1.623, -7.544], [4.173, 5.965, -7.54], [0.08, 5.964, -7.541], [2.127, 1.629, -7.463], [2.126, 7.504, -7.414], [4.187, 0.124, -7.399], [0.065, 0.126, -7.397], [6.374, 7.34, -7.348], [0.0, 10.502, -5.309], [0.0, 4.501, -5.309], [4.248, 10.502, -5.309], [4.248, 4.501, -5.309], [6.372, 8.954, -5.309], [6.372, 2.953, -5.309], [2.124, 8.954, -5.309], [2.124, 2.953, -5.309], [0.0, 0.047, -3.186], [6.372, 7.501, -3.186], [0.0, 6.048, -3.186], [6.372, 1.5, -3.186], [4.248, 0.047, -3.186], [2.124, 7.501, -3.186], [4.248, 6.048, -3.186], [2.124, 1.5, -3.186], [0.0, 10.502, -1.062], [0.0, 4.501, -1.062], [4.248, 10.502, -1.062], [4.248, 4.501, -1.062], [6.372, 8.954, -1.062], [6.372, 2.953, -1.062], [2.124, 8.954, -1.062], [2.124, 2.953, -1.062], [0.0, 0.047, 1.062], [6.372, 7.501, 1.062], [0.0, 6.048, 1.062], [6.372, 1.5, 1.062], [4.248, 0.047, 1.062], [2.124, 7.501, 1.062], [4.248, 6.048, 1.062], [2.124, 1.5, 1.062], [0.0, 10.502, 3.186], [0.0, 4.501, 3.186], [4.248, 10.502, 3.186], [4.248, 4.501, 3.186], [6.372, 8.954, 3.186], [6.372, 2.953, 3.186], [2.124, 8.954, 3.186], [2.124, 2.953, 3.186], [0.0, 0.047, 5.309], [6.372, 7.501, 5.309], [0.0, 6.048, 5.309], [6.372, 1.5, 5.309], [4.248, 0.047, 5.309], [2.124, 7.501, 5.309], [4.248, 6.048, 5.309], [2.124, 1.5, 5.309], [6.419, 3.007, 7.375], [4.236, 4.458, 7.365], [2.092, 2.974, 7.398], [2.11, 8.906, 7.509], [6.344, 8.886, 7.514], [8.475, 10.504, 7.511], [4.236, 10.5, 7.504], [0.016, 4.573, 7.52], [-0.014, 0.228, 9.546], [6.35, 1.695, 9.52], [2.2, 1.628, 9.544], [4.312, 0.126, 9.611], [4.212, 5.719, 9.602], [2.108, 7.423, 9.724], [6.272, 7.359, 9.685], [8.447, 5.917, 9.85], [1.503, 9.381, 11.485], [7.048, 9.327, 11.356], [2.132, 3.079, 11.702], [4.686, 10.663, 11.808], [6.327, 2.969, 11.803], [4.214, 7.786, 11.882], [0.372, 11.81, 12.251], [4.243, 4.654, 12.192], [8.458, 4.535, 12.233], [6.245, 0.396, 13.197], [2.501, 0.772, 13.581], [2.117, 8.023, 13.873], [6.275, 8.036, 13.901], [8.481, 2.418, 14.78], [4.109, 10.187, 14.79], [4.26, 2.555, 14.919], [8.426, 6.281, 14.853], [8.393, 10.052, 14.91], [4.196, 6.27, 15.036], [6.179, 0.296, 15.856], [2.046, 4.302, 15.908], [6.333, 4.327, 15.947], [1.873, 0.357, 15.887], [2.053, 8.245, 16.097], [6.25, 8.258, 16.126], [6.45, 2.288, 17.046], [2.178, 2.318, 17.103], [2.092, 10.364, 17.113], [6.281, 10.354, 17.164], [2.06, 6.214, 17.227], [6.318, 6.249, 17.296], [4.164, 0.317, 18.218], [8.422, 0.3, 18.204], [4.19, 4.323, 18.314], [8.439, 4.318, 18.287], [4.154, 8.281, 18.258], [8.442, 8.274, 18.228], [6.261, 2.319, 19.369], [2.001, 2.328, 19.414], [6.306, 6.591, 19.636], [2.047, 6.465, 19.55], [6.297, 10.04, 19.519], [2.047, 10.115, 19.467], [6.294, 0.239, 20.441], [2.051, 0.247, 20.503], [6.314, 4.368, 20.518], [2.058, 4.346, 20.618], [4.129, 6.229, 21.776], [8.468, 6.225, 21.778], [4.144, 10.349, 21.692], [8.445, 10.347, 21.688], [4.174, 2.302, 21.645], [8.4, 2.3, 21.646], [6.297, 8.294, 22.525], [2.05, 8.289, 22.654], [6.299, 0.237, 22.762], [2.045, 0.503, 22.861], [6.295, 4.344, 22.842], [2.045, 4.084, 23.009], [6.294, 6.411, 23.986], [2.045, 6.299, 24.02], [6.293, 10.204, 23.956], [2.042, 10.342, 23.862], [4.227, 0.195, 25.114], [8.36, 0.193, 25.114], [4.274, 4.332, 25.123], [8.311, 4.331, 25.124], [4.11, 8.308, 25.06], [8.476, 8.307, 25.058]]}}], "notes_on_the_results": {"notes": ["in cell 1 the two interfaces together are rich in the semiconductor's anions, as the search could choose among a face's endings and add atoms; a real contact with fewer to draw on could have another barrier", "the relaxation of cell 1 stopped before it had settled, so those values aren't a fully relaxed interface's", "at electron barriers under 0.10 eV the Fermi level is inside r²SCAN's own conduction band, whose electrons may hold the barrier up", "in its cell the two crystals have mixed, so the interface isn't abrupt: the barrier there is that of the mixed layer found, and not of the contact's own crystal and face, and the interface energy includes the heat of that reaction, as far as this thin cell and short search let it go", "the search could add or remove atoms at the chemical potentials given, as if from a reservoir, and the interface energy includes what that gained; had the two crystals been their only source, with pure elements left over or the alloy's proportions shifted, the same cells would give 0.31 J/m², or less if those elements reacted in turn", "the learned potential has this contact's own cell up to 6% from r²SCAN's, so its choice of cells is less sure"]}, "run_times": ["structure search with the learned potential PET-MAD (170 atoms): 557 s on 16 vCPUs (Intel Xeon).", "r²SCAN relaxation in our DFT code (170 atoms): 5,293 s on 16 vCPUs (Intel Xeon).", "r²SCAN single point in our DFT code (170 atoms): 2,093 s on 16 vCPUs (Intel Xeon).", "r²SCAN relaxation of the bulk contact, strained and unstrained, in our DFT code (8 atoms): 374 s on 4 vCPUs (Intel Xeon)."]}